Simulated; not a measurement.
{"formula": "Ni7Sb3", "space_group": "C2/m", "property": "electric field gradients and quadrupole couplings", "method": {"name": "r²SCAN", "program": "our DFT code", "known_error": "In our tests on 74 crystals, 83 quadrupole couplings of various elements lay typically 10% from the measured ones, and within 25% four times in five, though small ones can be far off."}, "notes": ["The gradients are for atoms at rest. Vzz is the tensor's principal value of largest size. A coupling is the size of eQVzz/h, for the isotope's tabulated quadrupole moment Q (Stone, IAEA, INDC(NDS)-0833, 2021). A site's number counts its element's sites in the structure's order.", "Spin–orbit coupling is left out, which can move the gradients at and beside Sb. In our tests it moved some heavy elements' by next to nothing, and Bi's in Bi₂Se₃ by over half.", "The gradient at Ni1, Ni2, Ni3 and Ni4 is less sure than the known error says. In our repeats of gradients over 0.3 × 10²¹ V/m² that passed our other checks, our DFT code's and VASP's sizes differed by over a quarter at 17 of 48 sites of Ni and 12 of 44 of Ir, against 4% of all others."], "caution": "Some of these results are doubtful; see the notes after them.", "values": {"sites": {"Ni1": {"Vzz_1e21_V_per_m2": -6.16, "asymmetry": 0.23, "isotope": "61Ni", "quadrupole_coupling_size_MHz": 24.1, "highest_NQR_line_MHz": 12.2}, "Ni2": {"Vzz_1e21_V_per_m2": 1.82, "asymmetry": 0.84, "isotope": "61Ni", "quadrupole_coupling_size_MHz": 7.12, "highest_NQR_line_MHz": 3.95}, "Ni3": {"Vzz_1e21_V_per_m2": -4.55, "asymmetry": 0.03, "isotope": "61Ni", "quadrupole_coupling_size_MHz": 17.8, "highest_NQR_line_MHz": 8.92}, "Ni4": {"Vzz_1e21_V_per_m2": -4.07, "asymmetry": 0.02, "isotope": "61Ni", "quadrupole_coupling_size_MHz": 15.9, "highest_NQR_line_MHz": 7.97}, "Sb1": {"Vzz_1e21_V_per_m2": 2.01, "asymmetry": 0.17, "Vzz_axis": "at 66° to its shortest bond (to Ni)", "isotope": "121Sb", "quadrupole_coupling_size_MHz": 26.5, "highest_NQR_line_MHz": 7.89}, "Sb2": {"Vzz_1e21_V_per_m2": 9.19, "asymmetry": 0.49, "Vzz_axis": "at 72° to its shortest bond (to Ni)", "isotope": "121Sb", "quadrupole_coupling_size_MHz": 121, "highest_NQR_line_MHz": 34.7}}}, "structure": {"cell": {"a": 14.138, "b": 3.782, "c": 5.244, "beta": 106.98}, "sites": [["Ni", "2a", 0, 0, 0], ["Ni", "4i", 0.1897, 0, 0.6603], ["Ni", "4i", 0.4023, 0, 0.6795], ["Ni", "4i", 0.4057, 0, 0.1732], ["Sb", "2c", 0, 0, 0.5], ["Sb", "4i", 0.1919, 0, 0.163]], "relaxed_in": "r²SCAN", "starting_structure": "a calculated one from the Alexandria database"}, "ground_state": {"method": "r²SCAN", "program": "our DFT code", "energy_above_hull_meV_per_atom": 120, "magnetic_order": "none"}, "notes_on_the_results": {"notes": ["By Löwdin's projections, Sb1's p orbital along the axis of Vzz holds 1.20 electrons, and the two across it 1.21 each on average; Sb2's p orbital along the axis of Vzz holds 1.15 electrons, and the two across it 1.24 each on average. These counts move charge from anions to cations, so they compare only between sites with like neighbours, and to about 0.03 electron. In our tests an imbalance of under 0.2 electron followed the gradient poorly.", "At Ni1, Ni2, Ni3 and Ni4, a coarser mesh of k-points may change the gradient by up to a quarter, or by 0.04 × 10²¹ V/m² where it is small.", "Where the asymmetry is near 1, Vzz's sign and axis say little."]}, "run_times": {"this_property": ["Our DFT code, r²SCAN single point with electric field gradients, 2 runs (10 atoms): 80 s (3,240 k-points) and 1.8 min (1,600 k-points) on 16 vCPUs (Intel Xeon).", "Our DFT code, r²SCAN single point (10 atoms, 768 k-points): 33 s on 16 vCPUs (Intel Xeon).", "Together these used 58 vCPU-minutes."]}}